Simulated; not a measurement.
{"formula": "CuAsSe", "space_group": "Pnma", "property": "band gap", "method": {"name": "HSE06, without phonons or spin–orbit coupling, but for the values that name the coupling", "program": "dft", "known_error": "In our tests on 80 compounds of Cu or Ag, HSE06 missed the measured gap by 0.35 eV on average, and was usually too narrow."}, "notes": ["HSE06's band edges were sought on its k-mesh, at points where the ground state's bands lie at or near their edges, and where its own levels pointed to a narrower gap. So a place that symmetry doesn't fix is usually taken from those bands, and is only rough.", "The change that spin–orbit coupling makes to the gap is from HSE06 made self-consistent with it.", "Coordinates of k are in the reciprocal axes of the conventional cell.", "The remaining notes are on the crystal's structure and ground state.", "r²SCAN puts Cu's and Ag's filled d levels too high, so such a compound's gap is typically 0.6 to 1.1 eV too narrow, and can close."], "caution": "Some of these results are doubtful; see the notes after them.", "structure": {"cell": {"a": 11.752, "b": 3.922, "c": 5.579}, "sites": [["Cu", "4c", 0.1681, 0.25, 0.0874], ["As", "4c", 0.0154, 0.25, 0.3589], ["Se", "4c", 0.3328, 0.25, 0.3414]], "relaxed_in": "r²SCAN", "starting_structure": "a calculated one from the Materials Project"}, "values": {"band_gap_eV": 0.15, "gap_type": "indirect", "valence_top_at": "Γ", "conduction_bottom_at": "near k = (0, 0, 0.25)", "least_direct_gap_eV": 0.23, "least_direct_gap_at": "Γ", "band_gap_with_spin_orbit_eV": 0.09, "conduction_bottom_with_spin_orbit_at": "near k = (0.06, 0, 0.22)", "least_direct_gap_with_spin_orbit_eV": 0.16}, "ground_state": {"method": "r²SCAN", "program": "dft", "energy_above_hull_meV_per_atom": 0, "band_gap_eV": 0.0, "magnetic_order": "none"}, "notes_on_the_results": {"notes": ["At their nearest, the two edges' k-points lie 0.28 Å⁻¹ apart.", "In so narrow a gap the coupling may have inverted the bands, which this calculation doesn't check."]}, "run_times": {"this_property": ["HSE06 single point with band energies, 10 runs (12 atoms): from 27 s (18 k-points, bands at 6 k-points) to 80 s (64 k-points, bands at 5 k-points) on 16 vCPUs, summing to 7.1 min.", "HSE06 single point, 3 runs (12 atoms): from 47 s (36 k-points) to 90 s (18 k-points) on 16 vCPUs, summing to 3.1 min.", "r²SCAN+SOC single point with band energies (12 atoms, 96 k-points, with a search for the band edges over many further k-points): 62 s on 16 vCPUs (AMD EPYC).", "HSE06+SOC single point with band energies, 3 runs (12 atoms, 36 k-points): from 3.2 min to 3.8 min (both of those: bands at 4 k-points) on 32 vCPUs (AMD EPYC), summing to 11 min.", "Together these used 8.8 vCPU-hours."]}}